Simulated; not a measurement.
{"formula": "Zn4Ga2Al3", "space_group": "P3m1", "property": "plasma frequency and Fermi velocity", "method": {"name": "r²SCAN", "program": "The DFT code and BoltzTraP2 26.3.1", "known_error": "In our tests on 28 metals, its plasma frequencies missed the measured ones by 13% in the median and were mostly too high, most of all in the magnets Fe and FeSn, at 1.7 and 2.6 times the measured."}, "notes": ["BoltzTraP2 interpolated the bands from 3074 irreducible k-points. The sums over the Fermi surface are at 300 K, without spin–orbit coupling. The plasma frequency is Drude's, unscreened. All electrons are taken to have one mean free path λ, which isn't calculated. Correlations that make electrons heavier are left out."], "values": {"plasma_frequency_eV": 9.52, "rms_fermi_velocity_1e5_m_per_s": 12.5, "resistivity_times_mean_free_path_1e-16_ohm_m2": 7.27, "lowest_plasma_frequency_eV": 9.4, "highest_plasma_frequency_eV": 9.76, "resistivity_times_mean_free_path_along_best_axis_1e-16_ohm_m2": 7.18, "resistivity_times_mean_free_path_along_worst_axis_1e-16_ohm_m2": 7.48}, "structure": {"cell": {"a": 2.81, "c": 20.948}, "sites": [["Zn", "1a", 0, 0, 0], ["Zn", "1a", 0, 0, 0.2149], ["Zn", "1b", "1/3", "2/3", 0.3184], ["Zn", "1b", "1/3", "2/3", 0.5349], ["Ga", "1a", 0, 0, 0.6475], ["Ga", "1a", 0, 0, 0.8761], ["Al", "1a", 0, 0, 0.4263], ["Al", "1b", "1/3", "2/3", 0.1073], ["Al", "1b", "1/3", "2/3", 0.7631]], "relaxed_in": "r²SCAN", "starting_structure": "a calculated one from the Alexandria database"}, "ground_state": {"method": "r²SCAN", "program": "dft", "energy_above_hull_meV_per_atom": 102, "magnetic_order": "none"}, "notes_on_the_results": {"notes": ["The plasma frequency is 9.40 eV in the ab plane and 9.76 along c, with a root mean square of 9.52. On their own k-mesh, these sums have 0.35 states per eV and atom at the Fermi level.", "The resistivity times λ is 7.18 × 10⁻¹⁶ Ω m² in the ab plane and 7.48 along c, with a harmonic mean of 7.27."]}, "run_times": {"this_property": ["r²SCAN single point with band energies (9 atoms, 392 k-points, bands at 90 k-points): 12 s on 4 vCPUs (AMD EPYC).", "r²SCAN single point with band energies, 11 runs (9 atoms, 392 k-points): from 11 s (bands at 415 k-points) to 21 s (bands at 182 k-points) on 16 vCPUs, summing to 3.1 min.", "BoltzTraP2, band interpolation and Boltzmann transport, 5 runs (9 atoms): from 15 s (9 bands, 415 irreducible k-points) to 75 s (9 bands, 3,074 irreducible k-points) on 4 vCPUs (Intel Xeon), summing to 2.5 min.", "Together these used 61 vCPU-minutes."]}}